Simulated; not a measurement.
{"formula": "BaCaMgBi2", "space_group": "Cmc2_1", "property": "lattice thermal conductivity", "of": {"temperature_K": 600}, "method": {"name": "the phonons' Boltzmann equation with three-phonon, four-phonon and isotope scattering, and wave-like tunnelling between branches, on forces from r²SCAN+rVV10", "program": "The DFT code, phono3py 4.13 and FourPhonon 1.3, with our own scripts for the force constants", "known_error": "In our test of r²SCAN near 300 K on 44 crystals that are bonded in three dimensions, it lay typically 13% above single crystals' measured values and 50% above polycrystals', and one in ten was off by a factor of 2."}, "notes": ["Ca and Mg are ordered here on sites with like surroundings, over which a real sample may mix them at random. The conductivity is the ordered model's. Scattering by disorder is left out, so the disordered alloy's may be several times lower, above all where it mixes unlike masses.", "The conductivity is a mean over directions, for the perfect lattice as it is at 0 K, whether or not that survives to this temperature.", "The force constants were fitted to the forces in 142 randomly displaced supercells, with Born charges found by perturbation theory with r²SCAN.", "The strongest bonds set the cubic forces' share, which says little of a loosely held atom.", "The carriers' medians are weighted by the heat that each mode carries, and that of the free path needn't be the product of the other two. These medians follow whichever modes still carry the heat, so more scattering can raise them.", "Branches are counted from the lowest at each wavevector.", "The phonons' mesh has 810 wavevectors, and a listed mode's share of the heat is that of all its equivalent wavevectors together. The modes nearest Γ also stand for the longer waves that the mesh misses, so their shares, and those of the lowest frequencies, depend on the mesh. The four-phonon rates are sampled at random, so the lifetime and share of a mode that is scattered mostly that way can be far off.", "Tunnelling between branches is in the conductivity, and is left out of the shares of the heat and of the medians.", "An element's sites are numbered in the order in which the structure lists them.", "Wavevectors q are in the reciprocal axes of the conventional cell. After ≡ comes the shortest equivalent one.", "The vibrations are calculated without spin–orbit coupling, which can shift them with such heavy atoms.", "The remaining notes are on the crystal's structure and ground state.", "Without spin–orbit coupling, the gap in r²SCAN+rVV10 of a compound of Pb, Bi or Po can be far wider than the real one, as it is in PbTe and Bi₂Te₃.", "With spin–orbit coupling a gap in r²SCAN+rVV10 is usually too narrow, so it needn't be nearer the real one than the gap without."], "values": {"conductivity_W_per_m_K": 0.93, "conductivity_by_axis_W_per_m_K": {"a": 1.2, "b": 0.9, "c": 0.69}, "isotopically_pure_conductivity_W_per_m_K": 0.94, "conductivity_in_100_nm_grains_W_per_m_K": 0.76, "conductivity_by_axis_within_one_100_nm_grain_W_per_m_K": {"a": 0.98, "b": 0.73, "c": 0.58}, "frequency_below_which_heat_is_carried_in_100_nm_grains_cm-1": {"50%": 40, "90%": 84}, "percent_of_heat_by_the_lowest_three_branches_in_100_nm_grains": 57, "lattice_thermal_diffusivity_mm2_per_s": 0.78, "isochoric_heat_capacity_MJ_per_m3_K": 1.19, "heat_carriers": {"median_free_path_nm": 14, "median_speed_km_per_s": 1.6, "median_lifetime_ps": 8.6, "percent_of_heat_capacity_that_carries_half_the_heat": 1.3}, "frequency_below_which_heat_is_carried_cm-1": {"50%": 34, "90%": 78}, "percent_of_heat_by_frequency_cm-1": {"0 to 20": 25, "20 to 40": 33, "40 to 60": 24, "60 to 80": 9, "80 to 100": 4, "100 to 120": 0, "120 to 140": 0, "over 140": 5}, "percent_of_heat_by_branch": {"1": 21, "2": 18, "3": 25, "4": 9, "5": 4, "6": 3, "7 to 30": 19}, "modes_that_carry_the_most_heat": [{"branch": 3, "at": "q = (1/15, 0, 0)", "equivalent_wavevectors": 2, "frequency_cm-1": 16, "speed_km_per_s": 3.5, "lifetime_ps": 58, "percent_of_heat": 3.9}, {"branch": 1, "at": "q = (1/15, 1/3, 1/9)", "equivalent_wavevectors": 8, "frequency_cm-1": 16, "speed_km_per_s": 1.8, "lifetime_ps": 34, "percent_of_heat": 2.4}, {"branch": 3, "at": "q = (0, 1/3, 0)", "equivalent_wavevectors": 2, "frequency_cm-1": 19, "speed_km_per_s": 3.1, "lifetime_ps": 27, "percent_of_heat": 2.1}, {"branch": 3, "at": "q = (0, 1/3, 1/9)", "equivalent_wavevectors": 4, "frequency_cm-1": 22, "speed_km_per_s": 2.8, "lifetime_ps": 22, "percent_of_heat": 2.1}, {"branch": 3, "at": "q = (1/15, 1/3, 1/9)", "equivalent_wavevectors": 8, "frequency_cm-1": 30, "speed_km_per_s": 3.3, "lifetime_ps": 9.1, "percent_of_heat": 2.0}, {"branch": 2, "at": "q = (1/15, 1/3, 0)", "equivalent_wavevectors": 4, "frequency_cm-1": 13, "speed_km_per_s": 1.8, "lifetime_ps": 46, "percent_of_heat": 1.7}, {"branch": 3, "at": "q = (1/15, 1/3, 0)", "equivalent_wavevectors": 4, "frequency_cm-1": 27, "speed_km_per_s": 3.5, "lifetime_ps": 9.9, "percent_of_heat": 1.5}, {"branch": 3, "at": "q = (1/15, 0, 1/9)", "equivalent_wavevectors": 4, "frequency_cm-1": 22, "speed_km_per_s": 3.1, "lifetime_ps": 14, "percent_of_heat": 1.4}], "heat_capacity_weighted_anharmonic_linewidth_percent_of_frequency": 3.6, "cubic_forces_at_classical_thermal_displacements_percent_of_harmonic": 27, "four_phonon_percent_of_heat_carrying_phonons_scattering": 18, "tunnelling_percent_of_conductivity": 11}, "structure": {"cell": {"a": 4.859, "b": 18.966, "c": 7.509}, "sites": [["Ba", "4a", 0, 0.1978, 0], ["Ca", "4a", 0, 0.0195, 0.2917], ["Mg", "4a", 0, 0.4067, 0.1185], ["Bi", "4a", 0, 0.1655, 0.5151], ["Bi", "4a", 0, 0.4406, 0.5102]], "relaxed_in": "r²SCAN+rVV10", "starting_structure": "a calculated one from the Open Quantum Materials Database"}, "ground_state": {"method": "r²SCAN+rVV10", "program": "dft", "energy_above_hull_meV_per_atom": 0, "magnetic_order": "none"}, "notes_on_the_results": {"notes": ["The conductivity would be 25% higher without four-phonon scattering, and 1% lower in the relaxation-time approximation.", "Our own correction for the longest sound waves, which phono3py's mesh samples poorly, gives 10% of the conductivity.", "The grains' walls are taken to scatter every phonon. The conductivity in grains includes 0.10 W/(m K) of tunnelling, which was calculated again with the walls' scattering added to the modes' widths. The values by axis within one grain include tunnelling.", "Tunnelling isn't calculated again for the mean values without four-phonon scattering and with one isotope of each element, but is held at 0.10 W/(m K).", "By the fitted force constants, the lowest optical mode at Γ is 47 cm⁻¹, moving the atoms mostly along c, with 83% of its kinetic energy on Bi (79% on Bi1) and 14% on Ba; and the lowest mode of the waves that double the cell, at the zone-boundary point q = (1, 0, 0) ≡ (0, 1, 0), is 23 cm⁻¹, moving the atoms mostly along c, with 81% of its kinetic energy on Bi (48% on Bi2 and 33% on Bi1). Under 40 cm⁻¹ the fit can be off by tens of cm⁻¹, and can hide a weak instability. A mode can be low because its atoms are heavy, so these shares needn't show which atom is held most loosely.", "A separate calculation of its harmonic spectrum, by frozen waves, found no imaginary mode at its own wavevectors."]}, "run_times": {"this_property": ["Drawing of randomly displaced supercells: 1 s on 4 vCPUs (Intel Xeon).", "r²SCAN+rVV10 single point, 146 runs: from 12 s (30 atoms, 18 k-points) to 75 s (50 atoms, 40 k-points) on 16 vCPUs (AMD EPYC), summing to 64 min.", "r²SCAN DFPT permittivity and Born charges with their ground state (10 atoms, 144 k-points, 864-point k-mesh for the density and further k-points of its own for the field's response): 3.0 min on 16 vCPUs (AMD EPYC).", "phono3py and FourPhonon, phonon Boltzmann transport with three-phonon scattering and randomly sampled four-phonon processes, after a fit of force constants to given forces (10 atoms, 810 three-phonon q-points): 2.5 min on 16 vCPUs (Intel Xeon).", "Together these used 19 vCPU-hours."]}}